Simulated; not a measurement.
{"formula": "SnMo5O8", "space_group": "P2_1/c", "property": "band gap", "method": {"name": "HSE06, without phonons or spin–orbit coupling", "program": "our DFT code", "known_error": "In our one test on a magnet of a 4d or 5d metal HSE06's gap was about 2 eV wider than the measured one, and in 44 magnetic insulators of 3d metals it missed by 0.7 eV on average."}, "notes": ["Spin–orbit coupling, which is left out, may change this gap.", "An atomic sphere holds only a third to three quarters of a 4d or 5d ion's spin.", "Coordinates of k are in the reciprocal axes of the conventional cell.", "The remaining notes are on the crystal's structure and ground state.", "In r²SCAN+U, our DFT code puts Mo₂O₃, of which our lists have no measured sample, 0.2 eV per Mo below a mixture of Mo and MoO₂, with the metal at its fitted energy. VASP, whose U acts on other orbitals, puts it 0.1 eV above. So the energy of a reaction in which trivalent Mo changes its valence is unsure by a few tenths of an eV per Mo, which can bear on the energy above the hull.", "The gap in r²SCAN+U may be too narrow, but a U on Mo or W can also open a gap in a crystal that is really a metal.", "r²SCAN+U can choose the wrong magnetic order, or give one to a crystal that really has none."], "caution": "Some of these results are doubtful; see the notes after them.", "structure": {"cell": {"a": 8.017, "b": 9.545, "c": 10.185, "beta": 109.49}, "sites": [["Sn", "4e", 0.1997, 0.0449, 0.4748], ["Mo", "4e", 0.1213, 0.6266, 0.4791], ["Mo", "4e", 0.0973, 0.1226, 0.8074], ["Mo", "4e", 0.2984, 0.6403, 0.2816], ["Mo", "4e", 0.3056, 0.1212, 0.122], ["Mo", "4e", 0.511, 0.6265, 0.588], ["O", "4e", 0.096, 0.5086, 0.1419], ["O", "4e", 0.1016, 0.7355, 0.818], ["O", "4e", 0.0913, 0.2365, 0.983], ["O", "4e", 0.0937, 0.0011, 0.1444], ["O", "4e", 0.2965, 0.2447, 0.7774], ["O", "4e", 0.3128, 0.754, 0.1175], ["O", "4e", 0.4889, -0.0068, 0.7517], ["O", "4e", 0.4923, 0.2532, 0.5807]], "relaxed_in": "r²SCAN+U (U = 2.7 eV on Mo)", "starting_structure": "a calculated one from the Open Quantum Materials Database"}, "values": {"band_gap_eV": 0.52, "gap_type": "direct", "valence_top_at": "zone-boundary point k = (0, 0.5, 0)", "conduction_bottom_at": "zone-boundary point k = (0, 0.5, 0)", "least_direct_gap_eV": 0.52, "band_gap_with_spin_orbit_eV": null, "sizes_of_the_largest_moments_within_atomic_spheres_μB": {"Mo": 1.03}}, "ground_state": {"method": "r²SCAN+U", "program": "our DFT code", "energy_above_hull_meV_per_atom": 259, "band_gap_eV": 0.82, "band_gap_with_spin_orbit_eV": 0.81, "magnetic_order": "antiferromagnetic", "kind_of_order_is_decided_in_this_method": false}, "notes_on_the_results": {"notes": ["The conduction bands are as low at Γ, to within 0.01 eV.", "HSE06 can hold up moments and open a false gap in a compound of a 4d or 5d metal that is really a metal, as many ruthenates and molybdates are.", "HSE06 with spin–orbit coupling isn't set up here for magnets. The change that the coupling makes in r²SCAN+U would leave a gap of 0.51 eV, but what it does to this partly filled shell there needn't hold in HSE06.", "The remaining notes are on the crystal's structure and ground state.", "Started from a learned potential's guess instead, DFT relaxes the crystal into another form, with space group P2_1/c and 13.43 Å³ per atom, which is 26 meV per atom lower, and which the energy above the hull doesn't count.", "The magnetic order is undecided, since a last start reached a state below the one that is given, and no other orders were tried there.", "Relaxed from the opposed order's symmetrised structure and larger moments, the crystal reaches a state with opposed spins that lies 26 meV per Mo below the state that is given, with a gap of about 0.9 eV. That shifts atoms by up to 0.27 Å, and the gain includes any tilts or other moves that come with it. So it would distort, and the values are the undistorted crystal's.", "A U works against bonds between atoms of Mo or W, and favours moments in their place. In this crystal, atoms of Mo or W have moments, and their polyhedra share edges or faces. Not all such neighbours really bond. But if these do, their moments, their couplings and the gap may be false, and a form with shorter bonds may be more stable. An oxide may also seem much more stable than it is: of 36 with such moments, the U lowered the energy above the hull in 28, and by over 100 meV per atom in 11."]}, "run_times": {"this_property": ["Our DFT code, HSE06 single point with band energies, 2 runs (56 atoms, 6 k-points, bands at 9 k-points, spin-polarised): 3.1 to 4.3 min each on 32 vCPUs (Intel Xeon).", "Our DFT code, PBEsol+U single point, 2 runs (56 atoms, 4 k-points, spin-polarised): 26 to 28 s each on 4 vCPUs (Intel Xeon).", "Our DFT code, PBEsol+U search for the lowest filling of the orbitals (56 atoms, 4 k-points, spin-polarised, light settings): 2.8 min on 4 vCPUs (Intel Xeon 6975P-C).", "Together these used 4.2 vCPU-hours."]}}